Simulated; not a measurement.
{"property": "capture of carriers at a defect's level", "host": "zinc-blende CdTe", "formula": "CdTe", "space_group": "F-43m", "defect": "Mo on a site of Cd", "symbol": "Mo_Cd", "level": "(+2/+1)", "series": ["Capture at the levels of Mo_Cd in zinc-blende CdTe", "Capture at the (+2/+1) level of Mo_Cd in zinc-blende CdTe, alone and with a neighbouring defect", "Capture at the (+2/+1) level of defects on a site of Cd in zinc-blende CdTe", "Capture at the (+2/+1) level of Mo on a cation's site, in several hosts"], "method": "Every value is calculated by DFT, and not measured, in our plane-wave PAW DFT code. Each is under its method's name: the screened hybrid HSE06; DD-r²SCAN, which is r²SCAN with a share of 1/ε∞ = 0.133 of unscreened exact exchange; the middle-range hybrid HISS; or plain r²SCAN, whose gap is too narrow. The cell has 216 sites, on r²SCAN's lattice, with one mean-value k-point and smooth cutoffs centred on 330 eV (HSE06 and HISS) and 540 eV (DD-r²SCAN and r²SCAN). The defect's runs and the band edges take large frozen cores for Cd and Te. Each charge's start came from a search of many sites, shapes and spins in r²SCAN and HSE06. HSE06 relaxed those starts. To find two states that a downhill path joins, one charge's structure is then given the other charge and relaxed. Each method relaxed both states at those spins, and followed each along the line through the minima, with closed shells kept unpolarised. Lower electronic states were searched for at both minima's structures, and not at the other points. The points take a looser SCF tolerance than the default, which moved a test's energy by under 0.2 meV. Where the carrier leaves its orbital on the defect, the difference of the two curves is extended as a straight line. Levels have Kumagai and Oba's correction (Phys. Rev. B 89, 195205), and count from that method's own band edges. The ions beyond the cell are added, as a second vibration that a point charge displaces, to the relaxation energies, Huang–Rhys factors, light, barriers and cross-sections. Cross-sections follow Alkauskas, Yan and Van de Walle (Phys. Rev. B 90, 075202), on each method's anharmonic curves. All take HSE06's electron–phonon coupling with the bands within 26 meV of the edge, uncorrected for the cell's charge, and a point charge's Sommerfeld factor at HSE06's harmonic mean mass. That analysis is by our own code. There is no spin–orbit coupling, dispersion term, vibrational entropy or narrowing of the gap by vibrations.", "lab_check": {"result": "This kind missed most of the marks that were set before it was compared with measurements. Only its levels passed. The figures are HSE06's, mostly for Si, Ge and GaN, and no gate oxide or silicon nitride was checked.", "levels": "Passed in HSE06 and DD-r²SCAN, and missed in the other two. 55 of 57 were found, and missed by 0.13 eV on average (10% of the gap), and by up to 0.67. DD-r²SCAN's missed by 0.13, HISS's by 0.18 and r²SCAN's by 0.28. Differences within a host missed by 0.14 eV, which is 90% of their mean size, though those over 0.2 eV had the right sign in 93% of pairs. The only three in oxides (Ga₂O₃ and ZnO) were all about 0.4 eV too shallow (34 to 71% of their depth). HSE06's gaps of GaN and AlN are 8% too narrow, and the other hybrids' 5 to 16% too wide. Oxides' gaps may be further off.", "relaxation_energies": "Missed. 20 were too large by 0.17 eV on average (53% of the measured mean), as an offset and not a factor, and the other hybrids' were larger still. In GaN about 0.07 eV of that comes from how the measured ones are defined. Changes within a host were good to 28%, and those over 0.1 eV had the right sign in 96% of pairs. Ten phonon energies were 37% too low, largely as they leave out the ions beyond the cell.", "light": "Missed. All 16 energies were too low, by 0.45 eV on average (17%; DD-r²SCAN's missed by 12% and HISS's by 11%) and by up to 1.3 in ZnO, though changes over 0.2 eV within a host all had the right sign. Ten widths in GaN were within 11% on average, but their order was unreliable.", "cross_sections": "Missed badly. 30 of 44 got a value. The 16 that release under three times their relaxation energy were off by a median factor of 10, and by up to 10⁵. The other 14 were off by a median factor of about 6,000, and by up to 10¹⁰ or more, nearly all too low, as were all 7 at attractive centres.", "barriers": "Missed. The cross-sections' own had a value for only 11, which missed by 0.02 eV on average, or as much as their size. Of the 16 classical barriers on the curves, 8 were under 0.1 eV, and the rest were 0.12 to 2.3 eV. So a high barrier or a small cross-section here doesn't show that the real capture is slow."}, "known_error": "A random sample, of 69 levels of 25 defects, was repeated in HSE06 in a cell about twice as large, at one k-point. In gaps over 2 eV the levels moved by 0.3% of the gap on average, the relaxation energies by 1.5% of their mean and the barriers by 5% of theirs. In narrower gaps those were 1.3%, 7% and 27%, the last mostly in a few cases. Cross-sections typically moved under twofold, but at worst by over 10⁵ (in Ge). By the later, fuller set of those repeats, about one in nine distances between the minima, and one in seven Huang–Rhys factors, moved by 10% or more. Searching 26 crossings in all coordinates changed their barriers by about 20% of their mean, and lowered 5 by over 0.1 eV. In a small cell, VASP's HSE06 repeated 172 sums of the two relaxation energies to 0.3% of their mean in the wider gaps, and to 0.5% in the narrower. In one more it ended in another electronic state, and was 55% higher. A barrier that rests on an extended curve is rough. Searching 47 defects again, with three times the random moves, found a state that was over 0.1 eV lower at 5 of their 154 stable charges (3%), all in oxides.", "definitions": "Q is the mass-weighted distance along the straight line from the higher charge's minimum (x = 0) to the lower's (x = 1). A charge's relaxation energy is its energy at the other's structure above its own minimum. Its phonon energy is from the cell's curvature along Q about that minimum, and its Huang–Rhys factor counts the phonons in its relaxation. A barrier on the curves is the least classical energy at which the two states meet, with the carrier at its band's edge. Tunnelling or a crossing off the line can make a real activation energy far lower, and a repulsive centre's field adds to it. Marcus's is (released − λ)²/4λ, for the mean relaxation energy λ, where the two are within twofold. A capture is inverted if it releases more than the final charge's relaxation energy. Light's energies are vertical ones, between the level and that band's edge. They're given where they lie in the gap and both charges keep the carrier on the defect, and don't show that it glows. A width is at half height, for a Gaussian. It takes one vibration along the line for all those in the cell, and so is narrower than they would give wherever soft and stiff ones both take part. A cross-section is for direct capture by many phonons alone, into one final structure, and is the coefficient over √(3kT/m), with the density-of-states mass. It leaves out capture through excited or hydrogen-like states, other vibrations, Auger capture and light, so a real one can be far larger. The carrier is taken to be in its band, though many oxides trap holes by themselves. A host's atom between the sites, with an empty site beside it, has sometimes just swung aside by about 1 Å, with its bonds whole. A small v is a vacancy.", "band_gap_eV": {"HSE06": 1.51, "DD-r²SCAN": 1.8, "HISS": 1.85, "r²SCAN": 1.17}, "level_above_valence_band_eV": {"HSE06": 0.42, "DD-r²SCAN": 0.52, "HISS": 0.32, "r²SCAN": 0.37}, "distance_between_the_minima_u½Å": {"HSE06": 6.35, "DD-r²SCAN": 6.31, "HISS": 6.2, "r²SCAN": 6.18}, "longest_move_of_an_atom_Å": {"HSE06": 0.24, "DD-r²SCAN": 0.24, "HISS": 0.24, "r²SCAN": 0.23}, "part_of_each_relaxation_energy_from_ions_beyond_the_cell_eV": 0.04, "states": [{"charge": 2, "net_spin_μB": 2, "structure_in_HSE06": "One Mo lies on a 4-fold site of Cd, with 4 Te at 2.64 Å.", "relaxation_energy_eV": {"HSE06": 0.36, "DD-r²SCAN": 0.36, "HISS": 0.39, "r²SCAN": 0.31}, "phonon_energy_meV": {"HSE06": 8, "DD-r²SCAN": 8, "HISS": 9, "r²SCAN": 8}, "Huang_Rhys_factor": {"HSE06": 42.0, "DD-r²SCAN": 42.0, "HISS": 43.0, "r²SCAN": 37.0}}, {"charge": 1, "net_spin_μB": 3, "structure_in_HSE06": "One Mo lies on a 4-fold site of Cd, with 4 Te at 2.71 to 2.73 Å.", "relaxation_energy_eV": {"HSE06": 0.37, "DD-r²SCAN": 0.36, "HISS": 0.41, "r²SCAN": 0.3}, "phonon_energy_meV": {"HSE06": 9, "DD-r²SCAN": 9, "HISS": 9, "r²SCAN": 8}, "Huang_Rhys_factor": {"HSE06": 40.0, "DD-r²SCAN": 39.0, "HISS": 42.0, "r²SCAN": 35.0}}], "electron_capture": {"reaction": "Mo_Cd(+2) + e⁻ → Mo_Cd(+1)", "centre": "attractive", "energy_released_eV": {"HSE06": 1.09, "DD-r²SCAN": 1.27, "HISS": 1.53, "r²SCAN": 0.8}, "barrier_rests_on_an_extended_curve_in": "HSE06, DD-r²SCAN, HISS and r²SCAN", "barrier_on_the_curves_eV": {"HSE06": 0.48, "DD-r²SCAN": 0.74, "HISS": 0.95, "r²SCAN": 0.28}, "Marcus's_barrier_eV": {"HSE06": 0.36, "DD-r²SCAN": 0.57, "HISS": 0.78, "r²SCAN": 0.2}, "emitted_light_eV": {"HSE06": 0.72, "DD-r²SCAN": 0.91, "HISS": 1.12, "r²SCAN": 0.5}, "its_width_at_0_K_eV": {"HSE06": 0.12, "DD-r²SCAN": 0.12, "HISS": 0.13, "r²SCAN": 0.11}, "absorbed_light_that_frees_the_carrier_eV": {"HSE06": 1.45, "DD-r²SCAN": 1.64, "r²SCAN": 1.11}, "doubts_on_the_cross_section": "An attractive centre often captures much faster through its hydrogen-like states.", "direct_multiphonon_cross_section_at_300_K_cm²": {"HSE06": 5.1e-22, "DD-r²SCAN": "under 1e-24", "HISS": "under 1e-24", "r²SCAN": 5e-19}, "in_HSE06": {"coupling_eV_per_u½Å": 0.0013, "coupling_taken_at": "Mo_Cd(+1)", "Sommerfeld_factor_at_300_K": 9.5, "coefficient_at_300_K_cm³_per_s": 1.9e-14, "cross_section_cm²": {"150 K": "under 1e-24", "450 K": 6.2e-20}, "its_activation_energy_near_300_K_eV": 0.36}}, "hole_capture": {"reaction": "Mo_Cd(+1) + h⁺ → Mo_Cd(+2)", "centre": "repulsive", "energy_released_eV": {"HSE06": 0.42, "DD-r²SCAN": 0.52, "HISS": 0.32, "r²SCAN": 0.37}, "barrier_rests_on_an_extended_curve_in": "HSE06, DD-r²SCAN and r²SCAN", "barrier_on_the_curves_eV": {"HSE06": 0.0, "DD-r²SCAN": 0.02, "HISS": 0.0, "r²SCAN": 0.0}, "Marcus's_barrier_eV": {"HSE06": 0.0, "DD-r²SCAN": 0.02, "HISS": 0.0, "r²SCAN": 0.0}, "emitted_light_eV": {"HSE06": 0.07, "DD-r²SCAN": 0.16, "r²SCAN": 0.06}, "absorbed_light_that_frees_the_carrier_eV": {"HSE06": 0.79, "DD-r²SCAN": 0.89, "HISS": 0.73, "r²SCAN": 0.67}, "doubts_on_the_cross_section": "The coupling is that of one of several orbitals of nearly the same energy, so the carrier's own may differ.", "direct_multiphonon_cross_section_at_300_K_cm²": {"HSE06": 6.9e-16, "DD-r²SCAN": 4.6e-16, "HISS": 4.4e-16, "r²SCAN": 7.2e-16}, "its_range_among_the_hybrids_in_decades": 0.2, "in_HSE06": {"coupling_eV_per_u½Å": 0.0051, "coupling_taken_at": "Mo_Cd(+2)", "Sommerfeld_factor_at_300_K": 0.038, "coefficient_at_300_K_cm³_per_s": 9.1e-09, "cross_section_cm²": {"150 K": 3.5e-16, "450 K": 8.5e-16}, "its_activation_energy_near_300_K_eV": 0.02}}, "agreement_between_methods": {"the_level_lies": {"in the gap's lower half": "HSE06, DD-r²SCAN, HISS and r²SCAN"}, "the_lower_barrier_on_the_curves_is": {"the hole's": "HSE06, DD-r²SCAN, HISS and r²SCAN"}, "the_electron's_capture_is": {"inverted": "HSE06, DD-r²SCAN, HISS and r²SCAN"}, "the_hole's_capture_is": {"inverted": "HSE06, DD-r²SCAN and r²SCAN", "not inverted": "HISS"}, "range_of_λ_among_the_hybrids_as_percent_of_its_mean": 11}, "atoms_in_HSE06": {"orbital_that_takes_the_carrier": "By Löwdin's projections at x = 0.5 and one k-point, which can make like atoms differ, it has 48% on Mo1 (mostly d), 16% on Te1 (mostly p) and 13% on Te3 (mostly p), and 2% on the half of the atoms that is furthest from the defect.", "bonds_and_near_distances_that_change_most_Å_from_+2_to_+1": ["Cd2–Te1 2.991 → 2.881", "Cd1–Te3 2.987 → 2.880", "Te1–Mo1 2.643 → 2.727", "Te3–Mo1 2.644 → 2.723", "Cd4–Te1 2.991 → 2.913", "Cd3–Te1 2.991 → 2.913"], "columns": "atom | place at x = 0, in Å from the defect's middle | move to x = 1, in Å | moments at x = 0 and 1, in μB | Bader charges likewise", "nearest_atoms": ["Mo1 | 0.00 0.00 0.00 | -0.01 0.01 -0.18 | 1.79 2.58 | 0.93 0.92", "Te1 | -1.52 1.52 -1.53 | -0.17 0.17 0.02 | 0.01 0.06 | -0.58 -0.67", "Te2 | -1.53 -1.52 1.52 | 0.02 0.01 -0.03 | 0.01 0.03 | -0.58 -0.60", "Te3 | 1.52 -1.52 -1.53 | 0.16 -0.16 0.04 | 0.01 0.06 | -0.58 -0.66", "Te4 | 1.52 1.53 1.52 | -0.01 -0.02 -0.03 | 0.01 0.03 | -0.58 -0.60", "Cd1 | 3.31 -3.31 0.07 | 0.09 -0.09 0.00 | 0.01 0.02 | 0.63 0.62", "Cd2 | -3.31 3.31 0.07 | -0.09 0.09 -0.01 | 0.01 0.02 | 0.63 0.62", "Cd3 | 0.07 3.31 -3.31 | -0.08 -0.02 0.05 | 0.01 0.01 | 0.63 0.62", "Cd4 | -3.31 -0.07 -3.31 | 0.02 0.08 0.05 | 0.01 0.01 | 0.62 0.62"]}, "curves_in_HSE06": {"columns": "x | Q in u½Å | the cell's energy in eV above its own minimum, of Mo_Cd(+2) | of Mo_Cd(+1). Brackets mark a point that the curve leaves out, as one charge's electrons are changing their state there or before it, and a dash one that wasn't obtained.", "points": ["-2.90 | -18.45 | 2.635 | –", "-2.15 | -13.65 | 1.409 | –", "-1.40 | -8.90 | 0.597 | –", "-0.67 | -4.23 | 0.136 | (0.674)", "0.00 | 0.00 | 0.000 | 0.325", "0.25 | 1.59 | 0.020 | 0.189", "0.50 | 3.18 | 0.079 | 0.086", "0.75 | 4.76 | 0.179 | 0.022", "1.00 | 6.35 | 0.319 | 0.000", "1.64 | 10.42 | (0.838) | 0.150", "2.27 | 14.42 | (1.333) | 0.609", "2.91 | 18.49 | – | 1.400", "3.59 | 22.82 | – | 2.591"]}, "host_crystal": {"primitive_cell_Å": ["3.2787 -3.2787 0.0000", "-3.2787 0.0000 -3.2787", "3.2787 3.2787 0.0000"], "supercell_matrix": [[-3, -6, -3], [-3, 0, 3], [-3, 0, -3]], "nearest_image_Å": 19.7, "means_over_directions_in_r²SCAN": {"optical_permittivity": 7.52, "static_permittivity": 10.7, "mean_longitudinal_optical_phonon_meV": 20}, "masses_of_one_band_and_valley_in_HSE06": {"electron": {"density_of_states": 0.097, "harmonic_mean": 0.097}, "hole": {"density_of_states": 0.79, "harmonic_mean": 0.22}}}, "run_times": ["HSE06 relaxation and search for lower electronic states in our DFT code, 3 runs (216 atoms): 48 to 119 s each on one H100.", "HSE06 in our DFT code: both charges' relaxations, the points of both curves, and the searches for lower electronic states (216 atoms): 830 s on one H100.", "HSE06 relaxation of the perfect supercell, and band edges in the primitive cell, in our DFT code (216 atoms): 21 s on one H100.", "HSE06 electron–phonon couplings with the band edges in our DFT code (216 atoms): 449 s on one H100.", "DD-r²SCAN in our DFT code: both charges' relaxations, the points of both curves, and the searches for lower electronic states (216 atoms): 1,970 s on one H100.", "DD-r²SCAN relaxation of the perfect supercell, and band edges in the primitive cell, in our DFT code (216 atoms): 25 s on one H100.", "HISS in our DFT code: both charges' relaxations, the points of both curves, and the searches for lower electronic states (216 atoms): 866 s on one H100.", "HISS relaxation of the perfect supercell, and band edges in the primitive cell, in our DFT code (216 atoms): 27 s on one H100.", "r²SCAN in our DFT code: both charges' relaxations, the points of both curves, and the searches for lower electronic states (216 atoms): 6,523 s on 32 vCPUs (AMD EPYC).", "r²SCAN relaxation of the perfect supercell, and band edges in the primitive cell, in our DFT code (216 atoms): 107 s on 32 vCPUs (Intel Xeon)."]}